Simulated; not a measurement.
{"formula": "Yb(BH4)2", "space_group": "Fddd", "property": "band gap", "method": {"name": "HSE06, without phonons or spin–orbit coupling, but for the values that name the coupling", "program": "dft", "known_error": "In our tests on two compounds of divalent ytterbium, HSE06's gap without spin–orbit coupling was 0.3 and 0.85 eV narrower than the measured one."}, "notes": ["The change that spin–orbit coupling makes to the gap is from HSE06 made self-consistent with it.", "HSE06 puts ytterbium's filled 4f levels too high, so a gap that starts from them is too narrow, and far too narrow with the coupling.", "The remaining notes are on the crystal's structure and ground state.", "r²SCAN binds trivalent Yb too weakly, by about 0.6 eV for each Yb atom beyond its usual error, and divalent YbCl₂ by 0.4, in our tests against measurement.", "r²SCAN puts ytterbium's filled 4f states too high, so the real gap may be much wider than r²SCAN's.", "The ground state's two gaps alone don't show whether spin–orbit coupling has inverted the bands."], "values": {"band_gap_eV": 2.75, "gap_type": "direct", "valence_top_at": "Γ", "conduction_bottom_at": "Γ", "least_direct_gap_eV": 2.75, "band_gap_with_spin_orbit_eV": 2.14, "least_direct_gap_with_spin_orbit_eV": 2.14}, "structure": {"origin_choice": 2, "cell": {"a": 7.331, "b": 8.596, "c": 12.667}, "sites": [["Yb", "8a", 0.125, 0.125, 0.125], ["B", "16g", 0.125, 0.125, 0.3524], ["H", "32h", 0.0126, 0.3705, 0.2031], ["H", "32h", 0.1094, 0.0104, 0.4079]], "relaxed_in": "r²SCAN", "starting_structure": "a calculated one from the Open Quantum Materials Database"}, "ground_state": {"method": "r²SCAN", "program": "dft", "energy_above_hull_meV_per_atom": 0, "band_gap_eV": 0.61, "band_gap_with_spin_orbit_eV": 0.16, "magnetic_order": "none"}, "notes_on_the_results": {"notes": ["The remaining notes are on the crystal's structure and ground state.", "The crystal's relaxation began in space group Fdd2 with 22 atoms in the primitive cell, and ended within 0.03 Å of the higher symmetry of space group Fddd."]}, "run_times": {"this_property": ["HSE06 single point with band energies (22 atoms, 75 k-points, bands at 4 k-points): 96 s on 16 vCPUs (Intel Xeon).", "HSE06+SOC single point (22 atoms, 75 k-points): 6.0 min on 16 vCPUs (Intel Xeon).", "Together these used 2.0 vCPU-hours."]}}